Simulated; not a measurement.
{"defect": "Sn in place of Ga", "passivant": "F", "place": "3.9 Å into the amorphous InGaZnO₄ from interface 1, amorphous InGaZnO₄ under amorphous SiO₂", "stack": "amorphous SiO₂ on amorphous InGaZnO₄ (model 2)", "series": ["F beside Sn on the Ga site of amorphous InGaZnO₄ in a stack of amorphous SiO₂ on amorphous InGaZnO₄ (model 2), by its depth at interface 1, amorphous InGaZnO₄ under amorphous SiO₂"], "model": "The clean cell has 245 atoms and is 11.0 × 11.0 Å in the plane. It repeats 14 Å of amorphous InGaZnO₄ and 13 Å of amorphous SiO₂, with no vacuum. The periodic stack has 14 Å of amorphous InGaZnO₄ and 13 Å of amorphous SiO₂, with two abrupt interfaces and no hydrogen. Both glasses were melted and quenched together, with walls to keep their cations from mixing, on the learned potential NEP89, and then annealed on the learned potential PET-MAD, while a restraint kept the layers from polarising along the normal. This one was chosen from 8 that r²SCAN relaxed, by their energies, gaps, built-in fields and odd coordinations. r²SCAN aged it by keeping whichever of 280 local disturbances lowered it, and relaxed its atoms and its period at a fixed area. It is one model of many possible local structures.", "method": "Plane-wave PAW DFT in our DFT code, with waves that fade out about a cutoff of 510 eV and end at 561, the one k-point (¼, ¼, ¼) and 0.01 eV of Gaussian smearing. The meta-GGA r²SCAN and the screened hybrid HSE06 each relaxed all the atoms, at a fixed lattice. The learned potential PET-MAD, which knows no charge, relaxed 42 starts of the bare defect and 84 with the passivant, and proposed their forms. Rough neutral single points, and then the relaxed states' orbitals, suggested which charges could be stable with the Fermi level between about -0.3 and 2.9 eV on HSE06's scale below. No charge past ±4 was tried, nor past ±2 in a cell that differs from the clean one only by an O atom or an added H. r²SCAN relaxed the likeliest forms, and any that were built by rule, with the charge +1 or 0 when bare and +2, +1 or 0 with the passivant. In each charge that the bare defect or the passivated one held, it also relaxed any new form among the lowest two that another learned potential found from those forms and 32 or more distortions. For the bare and the passivated defect that search had two rounds, whose starts and forms are counted together, repeats included. The second had more and other distortions, and handed up to twice as many forms to r²SCAN. HSE06 relaxed the lowest of them, and further starts. Each charge's lowest state was then solved again with a free spin and a search for lower electronic states. A charge counts only if it stays at the defect, and its periodic images are removed by this study's own solution of Komsa and Pasquarello's model for layered dielectrics. The single points are only of the charges that HSE06 holds. So small a cell can't show a shallow level. A layer's band edges are calculated apart, in the same functional on a k-mesh, and lined up by the potential at its inner atoms. They are the bulk material's, and lack a thin layer's confinement, though a monolayer's are those of the lone sheet. A crystal's have r²SCAN's shift from spin–orbit coupling, which nothing else has, and a glass's lie in the tails of its bands. No energy has vibrations or temperature.", "known_errors": "Against 10 measured activation energies of H₂'s reaction with dangling bonds and of the H's loss, with zero-point terms, HSE06 was 0.35 eV off on average (16% of their size). That missed our marks, but beat predicting no change between like cases. The others' mean misses were: HISS 0.36 eV (17%), r²SCAN 0.39 eV (18%). At the Si and Ge of a channel, its barriers counted from H₂ in the gas were on average 0.33 eV too low (21%), and its energies to free an H atom 0.48 eV too high (18%). Some of the measured barriers count from H₂ dissolved in the oxide, which could move that first error by 0.1 eV (6%) either way. Those are all in Si, SiGe, SiC or SiO₂, and no other material's, passivant's or step's energy was checked. r²SCAN's anharmonic X–H stretches were on average 2.6% from 12 measured ones, some of them on free surfaces. That failed our check, as it did no better between like cases than predicting no change. Against 10 measured levels of dangling bonds at Si and SiC under SiO₂, HSE06 was 0.58 eV off on average (28% of the gap). That failed our check, as it did no better between like cases than predicting no change. On Si its +1/0 levels were on average 0.31 eV too low (28%), and its 0/−1 levels 0.13 eV too high (12%). On SiC those of a C adatom over a second-layer C, which may not be the measured centre, were 2.01 eV too high (62%). Against 46 measured levels of main-group defects in bulk crystals, placed in the middle of such stacks' channels, HSE06 gave a value for 43, and was 0.13 eV off on average (7% of the gap). That missed our marks, but beat predicting no change between like cases. Against 24 measured levels of transition metals placed likewise, HSE06 was 0.18 eV off on average (13% of the gap). That passed our check. Against 9 measured levels in insulators, which are less surely assigned, HSE06 gave a value for 7, and was 0.54 eV off on average (8% of the insulator's calculated gap), mostly too low. That missed our marks, but beat predicting no change between like cases. Against 36 measured valence offsets at insulators, HSE06 was 0.73 eV off on average (36% of their size), mostly too low. That missed our marks, but beat predicting no change between like cases. HSE06's isotropic hyperfine couplings were a median of 22% from 9 measured ones. That missed our marks, but beat predicting no change between like cases. This stack's HSE06 barrier for holes from amorphous InGaZnO₄ into amorphous SiO₂, as a mean over its interfaces, is 0.48 eV (30%) under one laboratory's measurement. A 4×4 k-mesh moved r²SCAN's formation energies of seven defects by up to 0.03 eV (about 1%) in a stack on Si that is 12 Å wide, and a Si vacancy's by 0.18 eV (about 5%) in one of 11 Å. The search for forms had one round unless the method says two, and it can miss a lower one, above all in a glass. After one round, a harder search put some charge over 0.1 eV lower in r²SCAN in 18 of 70 random defects, by 0.55 eV on average (19% of those formation energies) and up to 1.3. After two, a third round did so in 8 of 50 others, by 0.47 eV on average (23% of those formation energies) and up to 1.0. A state with fewer than two unpaired electrons had our DFT code's light search for lower electronic states, and its standard one lowered none of 180 such states. In 139 defects, VASP's r²SCAN levels on the same structures differed by 0.02 eV on average (0.8% of the first layer's HSE06 gap). In 73 cases drawn at random, a wider search from another seed found a passivated form over 0.1 eV lower in r²SCAN for 21, by up to 3.44 eV (74% of its binding energy). In 69 cases, VASP's r²SCAN binding energy on the same structures differed by 0.03 eV on average (0.5%).", "notes": ["The lone interstitial: In HSE06's charge −1 it brings the new bonds In23–F246, In24–O212, In29–O98, In30–F246 and Zn59–O77. Charge +2 and +1 is lower in part of the gap, with holes in a new bond between two of the stack's anions beside the F. At the valence edge only the ion is used, since such a glass can trap holes in that way by itself.", "Bare: None of the other charges that were tried gave HSE06 a deep level in that range. This cell can't show a shallow level.", "With the passivant: Other charges were tried only in r²SCAN, which gave none that HSE06 took up. This cell can't show a shallow level.", "With the passivant: In charge 0 it lies 5.0 Å into the amorphous InGaZnO₄ from interface 1, amorphous InGaZnO₄ under amorphous SiO₂.", "The interstitial F that some binding energies count from isn't at the named place in every charge. In HSE06 its charge −1 lies 4.6 Å into the amorphous InGaZnO₄."], "conventions": "Edges, levels and orbitals count from each functional's own valence edge of amorphous InGaZnO₄, where that layer comes nearest to the bare defect, though a lone interstitial inside that layer counts from the edge at its own place. A built-in field makes that edge vary with depth, which moves any energy that changes the charge. A binding energy is what it takes to remove the passivant, and a reaction energy is negative where passivation gives energy off. An energy at an edge or at mid-gap has the Fermi level there in amorphous InGaZnO₄, and each defect in its lowest held charge. Atoms keep their numbers in the clean stack, added ones follow those, and z runs across the layers. Each near atom is at its periodic image nearest the defect, so a bond may cross the cell's edge. An IAO charge is an atom's charge in our DFT code's intrinsic atomic orbitals.", "band_edges_eV": {"HSE06": {"amorphous InGaZnO₄": {"valence": 0.0, "conduction": 2.62}, "amorphous SiO₂": {"valence": -1.45, "conduction": 6.02}}, "HISS": {"amorphous InGaZnO₄": {"valence": 0.0, "conduction": 3.55}, "amorphous SiO₂": {"valence": -1.62, "conduction": 6.92}}, "TASK": {"amorphous InGaZnO₄": {"valence": 0.0, "conduction": 2.47}, "amorphous SiO₂": {"valence": -1.69, "conduction": 6.81}}, "r²SCAN": {"amorphous InGaZnO₄": {"valence": 0.0, "conduction": 1.51}, "amorphous SiO₂": {"valence": -1.44, "conduction": 4.92}}}, "binding_energy_eV": {"against a free F atom": {"at the valence edge": {"HSE06": 0.64, "HISS": 0.12, "r²SCAN": 1.94}, "at mid-gap": {"HSE06": 1.95, "HISS": 1.89, "r²SCAN": 2.7}, "at the conduction edge": {"HSE06": 3.26, "HISS": 3.67, "r²SCAN": 3.45}}, "against interstitial F, as found at one place 7.0 Å into the amorphous InGaZnO₄": {"at the valence edge, with that as the fluoride ion": {"HSE06": -0.12, "r²SCAN": -0.04}, "at mid-gap, with that as the fluoride ion": {"HSE06": -0.12, "r²SCAN": -0.04}, "at the conduction edge, with that as the fluoride ion": {"HSE06": -0.12, "r²SCAN": -0.04}}}, "reaction_energy_at_mid-gap_eV": {"exchanging atoms with F₂ molecules": {"HSE06": -1.18, "HISS": -1.24, "r²SCAN": -1.84}, "from HF, giving off 1/2 H₂": {"HSE06": 1.73, "HISS": 1.8, "r²SCAN": 0.98}}, "effect on the gap of amorphous InGaZnO₄": {"bare, it has the charge +1 across the gap, as a fixed charge or an ionised donor; with the passivant, it is neutral across the gap": ["HSE06", "HISS", "r²SCAN"]}, "lowest_held_charges_as_the_Fermi_level_rises_through_that_gap": {"bare": {"HSE06": ["+1"], "HISS": ["+1"], "TASK": ["+1"], "r²SCAN": ["+1"]}, "passivated": {"HSE06": ["0"], "HISS": ["0"], "r²SCAN": ["0"]}}, "charge_transition_levels_eV": {"bare": "No deep level was found.", "passivated": "No deep level was found."}, "agreement_of_the_functionals": {"spread_of_the_binding_energy_at_mid-gap": "0.81 eV, or 42% of HSE06's binding energy", "all_give_the_reaction_with_the_elements_one_sign": true, "all_give_one_effect_on_the_gap": true}, "bare_at_mid-gap_in_HSE06": [{"charge": "+1", "net_spin_moment_mu_B": 0, "atoms": [{"atom": "Sn246", "bonds_angstrom": {"O107": 1.99, "O106": 2.014, "O127": 2.031, "O202": 2.035, "O126": 2.212, "O234": 2.231}, "iao_charge": 1.75}, {"atom": "In29", "bonds_angstrom": {"O90": 1.972, "O82": 2.016, "O181": 2.154, "O224": 2.281, "O98": 2.299}, "iao_charge": 1.28, "iao_charge_in_the_clean_stack": 1.25}, {"atom": "O234", "bonds_angstrom": {"Ga5": 1.878, "Zn44": 2.059, "Sn246": 2.231, "In32": 2.343}, "bond_angles_degrees": [85.8, 93.2, 107.5, 113.1, 121.6, 122.1], "iao_charge": -0.93, "iao_charge_in_the_clean_stack": -0.92}, {"atom": "In34", "bonds_angstrom": {"O98": 2.093, "O78": 2.14, "O222": 2.155, "O183": 2.182, "O192": 2.217}, "iao_charge": 1.29, "iao_charge_in_the_clean_stack": 1.29}, {"atom": "O82", "bonds_angstrom": {"In29": 2.016, "In32": 2.032, "In40": 2.157}, "bond_angles_degrees": [103.2, 121.6, 129.8], "iao_charge": -0.82, "iao_charge_in_the_clean_stack": -0.81}, {"atom": "Zn45", "bonds_angstrom": {"O228": 1.921, "O72": 1.944, "O189": 2.028, "O187": 2.074}, "bond_angles_degrees": [85.8, 87.6, 102.7, 110.6, 112.4, 149.2], "iao_charge": 1.5, "iao_charge_in_the_clean_stack": 1.5}, {"atom": "O63", "bonds_angstrom": {"Ga13": 1.879, "Ga7": 1.884, "In27": 2.482}, "bond_angles_degrees": [114.2, 117.5, 126.4], "iao_charge": -0.88, "iao_charge_in_the_clean_stack": -0.89}], "new_bonds_angstrom": {"In29–O98": 2.3, "O106–Sn246": 2.01, "O107–Sn246": 1.99, "O126–Sn246": 2.21, "O127–Sn246": 2.03, "O202–Sn246": 2.03, "O234–Sn246": 2.23}, "broken_bonds_angstrom": {"In29–O234": 3.36, "In34–O82": 2.86, "Zn45–O63": 2.78}, "largest_move_of_a_host_atom_angstrom": {"within 5 Å": 0.76, "beyond": 0.5}, "included_correction_for_periodic_images_eV": 0.02}], "passivated_in_HSE06": [{"charge": "0", "net_spin_moment_mu_B": 0, "atoms": [{"atom": "Sn246", "bonds_angstrom": {"O107": 1.978, "O106": 2.002, "O202": 2.018, "O127": 2.066, "F247": 2.098, "O126": 2.277}, "iao_charge": 1.79}, {"atom": "F247", "bonds_angstrom": {"Sn246": 2.098, "Ga3": 2.125, "Zn55": 2.179}, "bond_angles_degrees": [86.8, 111.8, 141.0], "iao_charge": -0.56}, {"atom": "Zn45", "bonds_angstrom": {"O228": 1.925, "O72": 1.946, "O189": 2.046, "O187": 2.072}, "bond_angles_degrees": [84.7, 86.7, 101.3, 109.7, 113.3, 151.3], "iao_charge": 1.5, "iao_charge_in_the_clean_stack": 1.5}, {"atom": "O63", "bonds_angstrom": {"Ga13": 1.872, "Ga7": 1.884, "In27": 2.473}, "bond_angles_degrees": [113.8, 116.9, 126.2], "iao_charge": -0.87, "iao_charge_in_the_clean_stack": -0.89}], "new_bonds_angstrom": {"Ga3–F247": 2.13, "Ga5–O127": 2.11, "Zn55–F247": 2.18, "O106–Sn246": 2.0, "O107–Sn246": 1.98, "O126–Sn246": 2.28, "O127–Sn246": 2.07, "O202–Sn246": 2.02, "Sn246–F247": 2.1}, "broken_bonds_angstrom": {"Zn45–O63": 2.7}, "largest_move_of_a_host_atom_angstrom": {"within 5 Å": 0.74, "beyond": 0.29}, "included_correction_for_periodic_images_eV": 0.0, "near_atoms_angstrom": {"F247": [0.07, 0.58, -0.87], "Sn246": [-0.07, -0.58, 0.87], "O127": [1.91, -0.36, 0.34], "O202": [-1.68, 0.64, 0.95], "O107": [-0.21, -2.2, -0.25], "Ga3": [2.06, 0.6, -1.63], "O106": [0.26, -0.25, 2.82], "Ga15": [-2.7, 0.96, -0.63], "Zn55": [-0.09, 2.64, -1.56], "O89": [-2.74, -0.86, -1.13], "O126": [-1.56, -2.07, 1.74], "O65": [1.49, -0.89, -2.66], "O230": [-1.86, 1.85, -1.95], "O80": [2.53, 2.13, -0.59], "Zn48": [-2.28, -2.6, -0.29], "O133": [1.1, 1.64, -2.95], "O215": [-0.19, 3.63, 0.04], "Ga10": [0.17, 0.1, -3.71], "O234": [1.67, -2.82, 2.03], "Ga13": [-2.78, -1.4, -2.88], "O63": [-3.07, -3.22, -2.55], "In27": [-1.35, -5.0, -2.54], "Ga7": [-4.66, -3.57, -1.61], "O72": [-1.79, -4.43, -4.56], "Zn45": [-3.7, -4.32, -4.93], "O228": [-5.39, -3.41, -4.81], "O187": [-4.74, 4.95, -4.46], "O189": [-4.0, -4.21, -6.95]}}], "higher_forms_with_the_passivant": {"charge 0": {"HSE06": [{"eV_higher": 0.09, "net_spin_moment_mu_B": 0, "new_bonds_angstrom": {"Ga5–O127": 2.23, "Ga6–O202": 2.13, "In32–O222": 2.23, "Zn55–F247": 2.1, "O106–Sn246": 1.98, "O107–Sn246": 1.93, "O126–Sn246": 2.32, "O127–Sn246": 2.09, "O202–Sn246": 2.11, "Sn246–F247": 2.03}, "broken_bonds_angstrom": {"In32–O107": 3.16}}], "r²SCAN": [{"eV_higher": 0.06, "net_spin_moment_mu_B": 0, "new_bonds_angstrom": {"Ga5–O127": 2.19, "Ga6–O202": 2.07, "In29–O98": 2.35, "Zn55–F247": 2.13, "O106–Sn246": 2.02, "O107–Sn246": 1.95, "O126–Sn246": 2.3, "O127–Sn246": 2.12, "O202–Sn246": 2.23, "O234–Sn246": 2.35, "Sn246–F247": 2.09}, "broken_bonds_angstrom": {"In29–O234": 3.42, "In32–O107": 3.21}}]}}, "charges_tried_and_not_held_with_the_passivant": {"r²SCAN": {"+2": "a hole lay in the stack's own filled states, wholly or in part", "+1": "a hole lay in the stack's own filled states, wholly or in part"}}, "run_times": ["r²SCAN relaxation in our DFT code, 44 runs (245 to 246 atoms): 64 to 1,120 s each on 16 vCPUs (AMD EPYC, AMD EPYC 9755, Intel Xeon, Intel Xeon 6975P-C).", "search of the defect's forms with the learned potential PET-MAD, 6 runs (245 to 246 atoms): 168 to 716 s each on 16 vCPUs (AMD EPYC, Intel Xeon).", "r²SCAN single point with a search for lower states in our DFT code, 8 runs (245 to 246 atoms): 119 to 675 s each on 16 vCPUs (AMD EPYC, Intel Xeon).", "r²SCAN rough single points on the proposed forms in our DFT code, 12 runs (245 to 246 atoms): 52 to 405 s each on 16 vCPUs (AMD EPYC, AMD EPYC 9755, AMD EPYC 9R45, Intel Xeon).", "relaxations with a learned potential, and not DFT, 9 runs (245 to 246 atoms): 4 to 19 s each on one shared H100.", "HSE06 relaxation in our DFT code, 3 runs (245 to 246 atoms): 270 to 531 s each on 16 vCPUs (AMD EPYC, AMD EPYC 9R45, Intel Xeon).", "HSE06 single point with a search for lower states in our DFT code, 4 runs (245 to 246 atoms): 33 to 57 s each on one H200.", "HSE06 relaxation in our DFT code, 3 runs (245 to 246 atoms): 22 to 42 s each on one H100.", "HSE06 relaxation in our DFT code, 5 runs (245 to 246 atoms): 19 to 57 s each on one H200.", "HISS single point with a search for lower states in our DFT code (245 atoms): 54 s on one H100.", "HISS single point with a search for lower states in our DFT code (245 atoms): 61 s on one H200.", "TASK single point with a search for lower states in our DFT code, 2 runs (245 atoms): 170 to 175 s each on 16 vCPUs (AMD EPYC).", "HSE06 single point with a search for lower states in our DFT code (246 atoms): 950 s on 32 vCPUs (AMD EPYC).", "HISS single point with a search for lower states in our DFT code (246 atoms): 1,029 s on 32 vCPUs (AMD EPYC).", "HSE06 single point with a search for lower states in our DFT code (246 atoms): 39 s on one H100."]}